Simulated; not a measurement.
{"formula": "Ba3In2Sn2", "space_group": "C2/m", "property": "plasma frequency and Fermi velocity", "method": {"name": "r²SCAN", "program": "The DFT code and BoltzTraP2 26.3.1", "known_error": "In our tests on 28 metals, its plasma frequencies missed the measured ones by 13% in the median and were mostly too high, most of all in the magnets Fe and FeSn, at 1.7 and 2.6 times the measured."}, "notes": ["BoltzTraP2 interpolated the bands from 1593 irreducible k-points. The sums over the Fermi surface are at 300 K, without spin–orbit coupling. The plasma frequency is Drude's, unscreened. All electrons are taken to have one mean free path λ, which isn't calculated. Correlations that make electrons heavier are left out."], "caution": "The crystal's structure or ground state is in some doubt; see the notes after the results.", "values": {"plasma_frequency_eV": 2.13, "rms_fermi_velocity_1e5_m_per_s": 3.56, "resistivity_times_mean_free_path_1e-16_ohm_m2": 40.6, "lowest_plasma_frequency_eV": 1.37, "highest_plasma_frequency_eV": 2.64, "resistivity_times_mean_free_path_along_best_axis_1e-16_ohm_m2": 28.9, "resistivity_times_mean_free_path_along_worst_axis_1e-16_ohm_m2": 82.1}, "structure": {"cell": {"a": 12.906, "b": 5.113, "c": 8.939, "beta": 113.98}, "sites": [["Ba", "2a", 0, 0, 0], ["Ba", "4i", 0.1762, 0, 0.6257], ["In", "4i", 0.3065, 0, 0.0646], ["Sn", "4i", 0.4773, 0, 0.6577]], "relaxed_in": "r²SCAN", "starting_structure": "a calculated one from the Alexandria database"}, "ground_state": {"method": "r²SCAN", "program": "dft", "energy_above_hull_meV_per_atom": 69, "magnetic_order": "none"}, "notes_on_the_results": {"notes": ["The plasma frequency is 2.64 eV along b, 2.18 at 4° from the normal to the ab plane and 1.37 at 4° from a, with a root mean square of 2.13. On their own k-mesh, these sums have 0.53 states per eV and atom at the Fermi level.", "The resistivity times λ is 28.9 × 10⁻¹⁶ Ω m² along b, 36.9 at 6° from the normal to the ab plane and 82.1 at 6° from a, with a harmonic mean of 40.6.", "The remaining notes are on the crystal's structure and ground state.", "Another structure of this formula, one built by analogy with a form of Ba₃Al₂Sn₂, in space group Immm, lies 51 meV per atom below the crystal."]}, "run_times": {"this_property": ["r²SCAN single point with band energies, 7 runs (7 atoms, 200 k-points): from 10 s (bands at 320 k-points) to 23 s (bands at 1,593 k-points) on 16 vCPUs, summing to 2.0 min.", "BoltzTraP2, band interpolation and Boltzmann transport, 4 runs (7 atoms, 4 bands): from 3 s (86 irreducible k-points) to 12 s (1,593 irreducible k-points) on 4 vCPUs (AMD EPYC), summing to 22 s.", "Together these used 33 vCPU-minutes."]}}